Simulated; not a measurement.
{"formula": "BaSrCdAsP", "space_group": "Cmc2_1", "property": "relaxed structure and formation energy", "method": {"name": "r²SCAN+rVV10", "program": "dft"}, "notes": ["A learned potential took the relaxation's first steps, and DFT finished it. No distortion of lower symmetry was looked for, except any that an order of spins or orbitals brings, so the crystal may be unstable against one.", "The hull is built from a list of measured and predicted phases of these elements, in the same method. Most of those were relaxed by a learned potential and then loosely by DFT, which in a few left the potential's cell as it was.", "Our list of phases has no other structure of this formula, so none was compared."], "caution": "Some of these results are doubtful; see the notes after them.", "values": {"formation_energy_eV_per_atom": -1.154, "energy_above_hull_meV_per_atom": 0, "cohesive_energy_eV_per_atom": 3.58, "band_gap_eV": 1.06, "gap_is_direct": true, "least_direct_gap_eV": 1.06, "density_g_per_cm3": 5.04, "volume_Å3_per_atom": 29.23, "magnetic_order": "none", "dimensions_of_bonding": 3, "is_polar": true, "nearest_neighbours_Å": {"Cd–P": 2.64, "Cd–As": 2.84, "Sr–P": 2.99, "Ba–P": 3.19}, "neighbours": {"Ba": "3 P (1 at 3.19 and 2 at 3.20 Å) and 2 As at 3.38 Å [BaP₃As₂ square pyramid]", "Sr": "1 P at 2.99 Å, 4 As (2 at 3.17 and 2 at 3.19 Å) and 2 Cd at 3.36 Å", "Cd": "2 P at 2.64 Å, 2 As at 2.84 and 2.86 Å and 2 Sr at 3.36 Å [CdP₂As₂ tetrahedron, angles 99 to 115°]", "As": "2 Cd at 2.84 and 2.86 Å (123° apart), 4 Sr (2 at 3.17 and 2 at 3.19 Å) and 2 Ba at 3.38 Å", "P": "2 Cd at 2.64 Å (115° apart), 1 Sr at 2.99 Å and 3 Ba (1 at 3.19 and 2 at 3.20 Å)"}, "shortest_distances_of_other_pairs_Å": {"Ba–Cd": 3.69, "Ba–Sr": 3.94, "Sr–Sr": 3.97}, "lowest_mixture_of_other_formulas": [{"formula": "BaSrCdAs2", "space_group": "Cmc2_1", "share_of_atoms": 0.5, "formation_energy_eV_per_atom": -1.184, "structure_is_from": "OQMD"}, {"formula": "BaSrCdP2", "space_group": "Cmc2_1", "share_of_atoms": 0.5, "formation_energy_eV_per_atom": -1.12, "structure_is_by_analogy": true}], "energy_above_that_mixture_meV_per_atom": -2}, "structure": {"cell": {"a": 4.463, "b": 17.225, "c": 7.605}, "sites": [["Ba", "4a", 0, 0.2066, 0], ["Sr", "4a", 0, 0.0335, 0.3388], ["Cd", "4a", 0, 0.4059, 0.1795], ["As", "4a", 0, 0.4394, 0.5451], ["P", "4a", 0, 0.1667, 0.5907]], "relaxed_in": "r²SCAN+rVV10", "before_relaxation": {"source": "a calculated one from the Open Quantum Materials Database", "space_group": "Cmc2_1", "cell": {"a": 4.49, "b": 17.293, "c": 7.69}, "sites": [["Ba", "4a", 0, 0.207, 0], ["Sr", "4a", 0, 0.034, 0.3448], ["Cd", "4a", 0, 0.4055, 0.1838], ["As", "4a", 0, 0.4387, 0.5507], ["P", "4a", 0, 0.1672, 0.5942]]}}, "notes_on_the_results": {"notes": ["Through its 2 As and 3 P, Ba shares edges with 2 Ba, 2 Sr and 3 Cd, and corners with 4 Ba (Ba–P–Ba 94°), 7 Sr and 4 Cd. Through its 4 As and 1 P, Sr shares edges with 2 Ba, 4 Sr and 4 Cd, and corners with 7 Ba, 4 Sr (Sr–As–Sr 140°) and 2 Cd. Through its 2 As and 2 P, Cd shares edges with 3 Ba and 4 Sr, and corners with 4 Ba, 2 Sr and 4 Cd (Cd–P/As–Cd 115 to 123°).", "The formation energy is relative to bcc Ba, fcc Sr (ferromagnetic in r²SCAN+rVV10, unlike the real metal; the moments lower that metal by about 8 meV per Sr atom), hcp Cd, grey As and black P (measured enthalpies usually start from red P or else from white P, which lies higher).", "No moments survive from a start with parallel spins.", "The band gap is direct, at Γ.", "At its size, the gap in r²SCAN+rVV10 is typically 20 to 40% too narrow, by our tests, and can be under half the real one."], "on_the_method": {"known_error": "On compounds with a large volume per atom in our tests, it missed measured formation enthalpies by 0.06 eV per atom and volumes by 1.7% on average. Its competing phases and elements may have used any of our builds. Put on one zero, their energies agreed within 0.13 meV per atom in nine of ten, but about one magnetic run in fifty ended in another state."}}, "run_times": {"relaxation_and_ground_state": ["The learned potential PET-MAD, first guess at the structure, which DFT may not use (10 atoms): 10 s on 4 vCPUs (Intel Xeon).", "r²SCAN+rVV10 single point, 2 runs (10 atoms): 23 s (45 k-points, spin-polarised) and 48 s (160 k-points) on 4 vCPUs (Intel Xeon).", "r²SCAN+rVV10 relaxation (10 atoms, 45 k-points, 5 steps): 32 s on 4 vCPUs (Intel Xeon).", "r²SCAN+rVV10 single point with band energies (10 atoms, 45 k-points, bands at 62 k-points): 21 s on 16 vCPUs (Intel Xeon).", "r²SCAN+rVV10 single point with band energies (10 atoms, 45 k-points, bands at 4 k-points): 18 s on 4 vCPUs (Intel Xeon).", "Together these used 14 vCPU-minutes."]}}